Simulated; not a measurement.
{"formula": "Y2WO6", "space_group": "P2_12_12_1", "property": "phonon spectrum", "method": {"name": "harmonic phonons by finite displacements in r²SCAN", "program": "The DFT code for the forces and phonopy 4.13 for the interpolation, with our own scripts for the force constants and sums", "known_error": "In our tests of r²SCAN on insulators without moments, the highest optical frequency at Γ, without any longitudinal shift, was typically 1.3% from the measured one (91 crystals) and the entropy at 298 K 1.2% (62), with nine in ten within about 6 and 4%, but one soft polar mode was 30% too low."}, "notes": ["The force constants are from frozen waves at 12 distinct wavevectors, on a superlattice that is at least 18 Å across.", "The LO–TO splitting is from Born charges and ε∞ found by perturbation theory with r²SCAN.", "The optical frequencies at Γ are without the shift of the longitudinal modes.", "The sums over the modes are given whether or not the crystal survives to each temperature, and leave out anharmonicity and thermal expansion.", "An instability between the calculated wavevectors could be missed, as could a weak one to a uniform strain.", "The Debye temperature is that of a Debye spectrum with the same mean frequency, and can lie far from the usual one, which rests on the sound waves.", "The dispersion's lines are in the reciprocal axes of the conventional cell, and run from Γ up to the wave that doubles the primitive cell. A point with * is interpolated, which is least sure for the lowest branches, and can make a real mode imaginary. At ζ = 0 the longitudinal modes have their shift for that direction. Only the lowest and the highest modes are listed, and … stands for the rest.", "Wavevectors q are in the reciprocal axes of the conventional cell.", "The values leave out spin–orbit coupling.", "The remaining notes are on the crystal's structure and ground state.", "A real form can lie above another if it is made at high pressure or temperature. DFT can also misrank two forms, as r²SCAN puts rutile above anatase, and hcp Co above bcc.", "In a wide-gap oxide of Ti, V, Nb, Ta, Mo or W, the gap in r²SCAN is typically 0 to 15% below the measured edge of absorption, by our tests."], "values": {"has_imaginary_modes": false, "highest_frequency_cm-1": 848, "optical_frequencies_at_gamma_cm-1": [72, 75, 86, 86, 87, 99, 112, 112, 113, 125, 128, 130, 134, 135, 143, 154, 155, 157, 166, 166, 172, 176, 180, 181, 181, 187, 191, 195, 206, 208, 208, 215, 216, 224, 226, 226, 235, 246, 250, 255, 258, 260, 262, 267, 271, 285, 286, 286, 299, 303, 305, 306, 311, 323, 324, 326, 336, 351, 355, 361, 363, 381, 385, 386, 387, 404, 430, 432, 433, 448, 460, 474, 475, 494, 499, 508, 511, 527, 534, 536, 541, 549, 560, 565, 566, 593, 595, 599, 602, 606, 627, 630, 630, 634, 639, 648, 687, 688, 706, 722, 752, 829, 832, 837, 843], "highest_longitudinal_frequency_at_gamma_cm-1": 848, "frequencies_at_zone_boundary_cm-1": {"q = (0, 0, 1/2)": [48, 48, 52, 52, 87, 87, 95, 95, 99, 99, 107, 107, 121, 121, 132, 132, 143, 143, 155, 155, 158, 158, 172, 172, 175, 175, 184, 184, 188, 188, 196, 196, 197, 197, 221, 221, 227, 227, 239, 239, 246, 246, 256, 256, 265, 265, 278, 278, 284, 284, 294, 294, 301, 301, 309, 309, 327, 327, 329, 329, 358, 358, 370, 370, 383, 383, 410, 410, 422, 422, 434, 434, 460, 460, 488, 488, 499, 499, 521, 521, 530, 530, 535, 535, 555, 555, 576, 576, 594, 594, 600, 600, 620, 620, 631, 631, 640, 640, 680, 680, 706, 706, 755, 755, 834, 834, 844, 844], "q = (0, 1/2, 0)": [52, 52, 56, 56, 82, 82, 87, 87, 104, 104, 112, 112, 123, 123, 135, 135, 146, 146, 153, 153, 158, 158, 172, 172, 178, 178, 184, 184, 186, 186, 198, 198, 210, 210, 213, 213, 231, 231, 236, 236, 240, 240, 257, 257, 260, 260, 274, 274, 284, 284, 291, 291, 295, 295, 314, 314, 324, 324, 331, 331, 358, 358, 368, 368, 379, 379, 398, 398, 405, 405, 454, 454, 463, 463, 480, 480, 497, 497, 517, 517, 536, 536, 545, 545, 556, 556, 569, 569, 585, 585, 609, 609, 628, 628, 632, 632, 642, 642, 693, 693, 720, 720, 740, 740, 830, 830, 840, 840], "q = (0, 1/2, 1/2)": [65, 65, 69, 69, 78, 78, 80, 80, 112, 112, 114, 114, 123, 123, 130, 130, 146, 146, 151, 151, 161, 161, 170, 170, 177, 177, 184, 184, 185, 185, 190, 190, 206, 206, 219, 219, 229, 229, 236, 236, 237, 237, 257, 257, 266, 266, 276, 276, 288, 288, 290, 290, 299, 299, 303, 303, 325, 325, 332, 332, 362, 362, 364, 364, 390, 390, 398, 398, 416, 416, 439, 439, 466, 466, 479, 479, 499, 499, 527, 527, 536, 536, 538, 538, 561, 561, 566, 566, 588, 588, 603, 603, 621, 621, 633, 633, 646, 646, 686, 686, 720, 720, 741, 741, 834, 834, 840, 840], "q = (1/2, 0, 0)": [68, 68, 81, 81, 88, 88, 95, 95, 96, 96, 105, 105, 119, 119, 128, 128, 141, 141, 149, 149, 159, 159, 168, 168, 172, 172, 184, 184, 190, 190, 196, 196, 203, 203, 213, 213, 216, 216, 230, 230, 252, 252, 254, 254, 268, 268, 282, 282, 292, 292, 301, 301, 302, 302, 323, 323, 340, 340, 344, 344, 368, 368, 379, 379, 408, 408, 410, 410, 423, 423, 438, 438, 464, 464, 486, 486, 489, 489, 503, 503, 520, 520, 541, 541, 556, 556, 564, 564, 590, 590, 604, 604, 608, 608, 619, 619, 658, 658, 675, 675, 726, 726, 746, 746, 828, 828, 834, 834], "q = (1/2, 0, 1/2)": [72, 72, 77, 77, 88, 88, 92, 92, 105, 105, 111, 111, 119, 119, 132, 132, 132, 132, 144, 144, 161, 161, 175, 175, 176, 176, 182, 182, 189, 189, 195, 195, 197, 197, 213, 213, 222, 222, 224, 224, 254, 254, 256, 256, 263, 263, 279, 279, 292, 292, 299, 299, 306, 306, 320, 320, 342, 342, 345, 345, 372, 372, 377, 377, 405, 405, 409, 409, 425, 425, 437, 437, 464, 464, 484, 484, 496, 496, 497, 497, 530, 530, 533, 533, 555, 555, 562, 562, 590, 590, 610, 610, 612, 612, 618, 618, 660, 660, 664, 664, 726, 726, 748, 748, 830, 830, 833, 833], "q = (1/2, 1/2, 0)": [73, 73, 79, 79, 92, 92, 92, 92, 102, 102, 106, 106, 115, 115, 125, 125, 144, 144, 150, 150, 161, 161, 167, 167, 172, 172, 176, 176, 192, 192, 192, 192, 205, 205, 208, 208, 219, 219, 225, 225, 254, 254, 265, 265, 269, 269, 277, 277, 291, 291, 295, 295, 309, 309, 323, 323, 343, 343, 343, 343, 369, 369, 379, 379, 403, 403, 415, 415, 424, 424, 431, 431, 470, 470, 475, 475, 497, 497, 506, 506, 521, 521, 542, 542, 555, 555, 560, 560, 597, 597, 598, 598, 611, 611, 618, 618, 661, 661, 669, 669, 732, 732, 740, 740, 829, 829, 834, 834], "q = (1/2, 1/2, 1/2)": [74, 74, 74, 74, 90, 90, 90, 90, 113, 113, 113, 113, 123, 123, 123, 123, 138, 138, 138, 138, 167, 167, 167, 167, 175, 175, 175, 175, 191, 191, 191, 191, 204, 204, 204, 204, 222, 222, 222, 222, 260, 260, 260, 260, 271, 271, 271, 271, 292, 292, 292, 292, 318, 318, 318, 318, 340, 340, 340, 340, 376, 376, 376, 376, 408, 408, 408, 408, 428, 428, 428, 428, 473, 473, 473, 473, 500, 500, 500, 500, 533, 533, 533, 533, 557, 557, 557, 557, 597, 597, 597, 597, 619, 619, 619, 619, 661, 661, 661, 661, 737, 737, 737, 737, 832, 832, 832, 832]}, "dispersion_cm-1": {"(ζ, 0, 0)": {"ζ = 0": [0, 0, 0, 72, 75, 86, 86, 87, 99, 112, 112, 113, 125, 128, 131, 135, 135, "…", 763, 829, 832, 837, 848], "ζ = 1/4": [48, 50, 71, 79, 81, 89, 91, 94, 96, 108, 113, 114, 123, 127, 131, "…", 759, 828, 830, 835, 841], "ζ = 1/2": [68, 68, 81, 81, 88, 88, 95, 95, 96, 96, 105, 105, 119, 119, 128, 128, 141, 141, 149, 149, 159, 159, 168, 168, 172, 172, 184, 184, 190, 190, "…", 675, 675, 726, 726, 746, 746, 828, 828, 834, 834]}, "(0, ζ, 0)": {"ζ = 0": [0, 0, 0, 72, 75, 86, 86, 87, 99, 112, 113, 114, 125, 129, 130, 134, 135, "…", 752, 829, 832, 840, 843], "ζ = 1/4*": [28, 30, 55, 68, 77, 78, 84, 87, 94, 111, 114, 116, 126, 130, 130, "…", 747, 829, 831, 840, 842], "ζ = 1/2": [52, 52, 56, 56, 82, 82, 87, 87, 104, 104, 112, 112, 123, 123, 135, 135, 146, 146, 153, 153, 158, 158, 172, 172, 178, 178, 184, 184, 186, 186, "…", 693, 693, 720, 720, 740, 740, 830, 830, 840, 840]}, "(0, 0, ζ)": {"ζ = 0": [0, 0, 0, 72, 75, 86, 86, 87, 99, 112, 112, 118, 125, 128, 130, 134, 135, "…", 759, 832, 837, 843, 845], "ζ = 1/4*": [26, 26, 49, 66, 73, 81, 88, 91, 102, 108, 112, 120, 120, 125, 128, "…", 758, 833, 836, 843, 845], "ζ = 1/2": [48, 48, 52, 52, 87, 87, 95, 95, 99, 99, 107, 107, 121, 121, 132, 132, 143, 143, 155, 155, 158, 158, 172, 172, 175, 175, 184, 184, 188, 188, "…", 680, 680, 706, 706, 755, 755, 834, 834, 844, 844]}}, "density_of_states": {"bin_width_cm-1": 50, "percent_of_modes": [0, 7, 10, 12, 8, 10, 7, 5, 6, 5, 6, 6, 6, 3, 3, 0, 4]}, "mean_frequency_cm-1": 359, "mean_frequency_by_element_cm-1": {"Y": 183, "W": 192, "O": 445}, "debye_temperature_of_the_mean_frequency_K": 688, "widest_gap_cm-1": 65, "branch_groups": [{"branches": 104, "range_cm-1": [0, 763], "kinetic_energy_percent": {"O": 65, "Y": 23, "W": 12}}, {"branches": 4, "range_cm-1": [828, 848], "kinetic_energy_percent": {"O": 99}}], "zero_point_energy_meV_per_atom": 66.7, "vibrational_free_energy_meV_per_atom": {"50 K": 67, "100 K": 65, "200 K": 56, "298 K": 39, "600 K": -48, "1000 K": -219}, "vibrational_entropy_J_per_K_mol_atoms": {"50 K": 1.3, "100 K": 5.0, "200 K": 12.9, "298 K": 19.8, "600 K": 34.7, "1000 K": 46.8}, "isochoric_heat_capacity_J_per_K_mol_atoms": {"50 K": 3.0, "100 K": 8.0, "200 K": 15.2, "298 K": 19.0, "600 K": 23.1, "1000 K": 24.2}, "isochoric_specific_heat_at_298_K_J_per_g_K": 0.374, "mean_on_site_force_constant_N_per_m": {"Y": 215, "W": 653, "O": 222}, "rms_displacement_along_one_axis_at_298_K_Å": {"Y": 0.07, "W": 0.061, "O": 0.083}, "rms_displacement_along_one_axis_at_0_K_Å": {"Y": 0.036, "W": 0.027, "O": 0.056}, "rms_displacement_by_axis_at_298_K_Å": {"Y": {"a": 0.07, "b": 0.069, "c": 0.07}, "W": {"a": 0.061, "b": 0.061, "c": 0.06}, "O": {"a": 0.085, "b": 0.085, "c": 0.081}}}, "measured": ["Measured on Y2WO6 (P2/c): standard entropy 155 J/(mol K).", "Measured on Y2WO6 (P2/c): standard entropy 155 J/(mol K), or 17.2 J/(K·mol of atoms)."], "structure": {"cell": {"a": 5.22, "b": 9.049, "c": 9.905}, "sites": [["Y", "4a", 0.0196, 0.103, 0.4656], ["Y", "4a", 0.0369, 0.2195, 0.8719], ["W", "4a", 0.0392, 0.495, 0.3471], ["O", "4a", 0.0827, 0.8439, 0.0307], ["O", "4a", 0.1749, 0.9528, 0.2965], ["O", "4a", 0.1831, 0.6374, 0.8194], ["O", "4a", 0.1932, 0.6392, 0.2365], ["O", "4a", 0.2307, 0.1129, 0.0679], ["O", "4a", 0.2525, 0.4102, 0.9936]], "relaxed_in": "r²SCAN", "starting_structure": "a measured one from the Crystallography Open Database"}, "ground_state": {"method": "r²SCAN", "program": "dft", "energy_above_hull_meV_per_atom": 16, "magnetic_order": "none"}, "notes_on_the_results": {"notes": ["The zone's boundary is listed only where a wave doubles the cell. The softest mode there has 43% of its kinetic energy on W, 40% on Y and 17% on O.", "The remaining notes are on the crystal's structure and ground state.", "The crystal lies 16 meV per atom above another structure of this formula, one from the Materials Project in space group P2/c."]}, "run_times": {"this_property": ["r²SCAN single point (36 atoms, 32 k-points): 51 s on 4 vCPUs (AMD EPYC).", "r²SCAN single point, 245 runs: from 14 s (36 atoms, 32 k-points) to 57 s (72 atoms, 16 k-points) on 16 vCPUs (AMD EPYC), summing to 2.3 h.", "r²SCAN single point, 109 runs (144 atoms): from 37 s to 3.8 min (both of those: 2×2×2 k-mesh) on 16 vCPUs, summing to 2.4 h.", "r²SCAN DFPT permittivity and Born charges with their ground state (36 atoms, 24 k-points, further k-points of its own for the field's response): 25 s on 16 vCPUs (AMD EPYC).", "phonopy, phonon spectrum and thermal properties from given force constants (36 atoms): 6 s on 4 vCPUs (AMD EPYC).", "phonopy, phonon density of states from given force constants (36 atoms): 4 s on 4 vCPUs (AMD EPYC).", "phonopy, phonon dispersion from given force constants (36 atoms): 3 s on 4 vCPUs (AMD EPYC).", "Together these used 74 vCPU-hours."]}}